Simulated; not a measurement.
{"formula": "Nb", "space_group": "Im-3m", "property": "sound speeds, the Debye temperature, and rough estimates of the thermal conductivity", "method": {"name": "Christoffel's equation for sound, starting from the crystal as relaxed in vdW-DF-cx", "program": "VASP 6.6.1", "run_in": "vdW-DF-cx", "by_quantity": ["Debye temperature, longitudinal speed of sound, transverse speed of sound: vdW-DF-cx, from the elastic constants"], "in_general": "The elastic constants, from strained cells in the ground state's own method, give the speeds and the Debye temperature. Cahill's model gives the conductivity of a glass, and Slack's formula a rough one for the crystal, with no scattering calculated and the anharmonicity guessed from Poisson's ratio. In our test on 51 measured crystals, with r²SCAN's elastic constants, Slack's was typically off by a factor of 2.6, either way. The ground state's own program gives the stresses. Our own scripts fit the elastic constants to them, and apply the published formulas."}, "values": {"longitudinal_sound_speed_of_a_polycrystal_in_km/s": 5.0, "shear_sound_speed_of_a_polycrystal_in_km/s": 1.75, "Debye_mean_of_the_sound_speeds_in_km/s": 1.92, "highest_sound_speed_in_any_direction_in_km/s": 5.45, "lowest_sound_speed_in_any_direction_in_km/s": 1.31, "acoustic_impedance_of_a_polycrystal_in_MRayl": 43.8, "Debye_temperature_from_the_elastic_constants_in_K": 219, "least_lattice_thermal_conductivity_at_300_K_by_Cahill's_model_in_W/(m_K)": 0.64, "lattice_thermal_conductivity_at_300_K_by_Slack's_formula_in_W/(m_K)": null}, "structure": {"cell": {"a": 3.277}, "sites": [["Nb", "2a", 0, 0, 0]], "relaxed_in": "vdW-DF-cx", "starting_structure": "a measured one from the Crystallography Open Database"}, "notes_on_the_results": {"notes": ["Sound, from the elastic constants by VASP's vdW-DF-cx: in a polycrystal 5.00 km/s lengthwise and 1.75 in shear, from a bulk modulus of 183 GPa, a shear modulus of 26.9 GPa and a density of 8.77 g/cm³. Its acoustic impedance is 43.8 MRayl.", "The three waves' speeds in km/s are 5.45, 1.31 and 1.31 along a. Over all directions they range from 1.31 to 5.45.", "Debye temperature: 219 K, from a mean speed of 1.92 km/s, which is over the single crystal's directions and weights the slowest waves most.", "Cahill's model gives 0.64 W/(m K) at 300 K for the conductivity that its lattice would have as a glass, which is roughly the least that it could have.", "In vdW-DF-cx it is a metal, whose electrons carry and scatter heat, so Slack's estimate is left out."]}, "run_times": {"this_calculation": ["The learned potential PET-OMat, finite-difference Hessian to precondition DFT's relaxation, 2 runs (1 atom): 1 s each on 4 vCPUs (AMD EPYC).", "VASP, vdW-DF-cx relaxation in a fixed cell for the elastic constants, 2 runs (1 atom, 29×29×29 k-mesh, 1 step): 80 s to 2.1 min each on 16 vCPUs.", "Together these used 56 vCPU-minutes."]}}